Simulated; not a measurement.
{"formula": "Y6AtO12", "space_group": "R-3", "property": "electric field gradients and quadrupole couplings", "method": {"name": "r²SCAN", "program": "dft", "known_error": "In our tests on 74 crystals, none a known magnet or with a U, 83 quadrupole couplings lay typically 10% from the measured ones, but small ones can be far off, and in four salts with nearly degenerate d orbitals Fe's Mössbauer splittings were mostly 1.6 to 3 times too large."}, "notes": ["The gradients are for atoms at rest. Vzz is the tensor's principal value of largest size. A coupling is the size of eQVzz/h, for the isotope's tabulated quadrupole moment Q (Stone, IAEA, INDC(NDS)-0833, 2021). A site's number counts its element's sites in the structure's order.", "Spin–orbit coupling is left out, which can move the gradients at and beside At. In our tests it moved some heavy elements' by next to nothing, and Bi's in Bi₂Se₃ by over half.", "We haven't compared a gradient at At with measurement, so the known error doesn't cover it.", "The gradients are those of the magnetic state, whose order, uneven filling of the orbitals or slight distortion can give a site a gradient or an asymmetry that the structure's symmetry forbids. Where it makes a site's atoms differ, the largest is given. An NQR line leaves out the hyperfine field of that order, which would split it.", "The remaining notes are on the crystal's structure and ground state.", "Nearly all the compounds of At from which the hull is built are copies of like elements' compounds, so a missing competing phase is likelier than usual.", "Spin–orbit coupling, left out unless a result names it, is strong in At. In our r²SCAN tests it raised four astatides' formation energies by 0.2 eV per At atom, lowered KAtF₄'s by as much, and narrowed the astatides' gaps by up to 0.9 eV.", "Without a U, r²SCAN can turn an insulating oxide or halide with moments into a metal.", "r²SCAN can give a metal moments that are too large, or that the real one lacks, and can choose the wrong order."], "caution": "Some of these results are doubtful; see the notes after them.", "values": {"sites": {"Y": {"Vzz_1e21_V_per_m2": -10.9, "asymmetry": 0.31}, "At": {"Vzz_1e21_V_per_m2": -3.33, "asymmetry": 0.0}, "O1": {"Vzz_1e21_V_per_m2": 2.22, "asymmetry": 0.68, "Vzz_axis": "at 86° to its shortest bond (to Y)", "isotope": "17O", "quadrupole_coupling_size_MHz": 1.37, "highest_NQR_line_MHz": 0.383}, "O2": {"Vzz_1e21_V_per_m2": 9.74, "asymmetry": 0.11, "Vzz_axis": "towards a neighbouring At", "isotope": "17O", "quadrupole_coupling_size_MHz": 6.03, "highest_NQR_line_MHz": 1.8}}}, "structure": {"cell": {"a": 9.924, "c": 9.406}, "sites": [["Y", "18f", 0.038, 0.2508, 0.6419], ["At", "3a", 0, 0, 0], ["O", "18f", 0.0302, 0.2214, 0.3988], ["O", "18f", 0.0395, 0.1971, 0.8858]], "relaxed_in": "r²SCAN", "starting_structure": "a guess, made by putting other elements into another crystal's structure, with its cell estimated from like compounds, by learned potentials and a fit to DFT's volumes"}, "ground_state": {"method": "r²SCAN", "program": "dft", "energy_above_hull_meV_per_atom": 0, "magnetic_order": "ferromagnetic", "kind_of_order_is_decided_in_this_method": false}, "notes_on_the_results": {"notes": ["By Löwdin's projections, O1's p orbital along the axis of Vzz holds 1.66 electrons, and the two across it 1.69 each on average; O2's p orbital along the axis of Vzz holds 1.48 electrons, and the two across it 1.77 each on average. These counts move charge from anions to cations, so they compare only between sites with like neighbours, and to about 0.03 electron. In our tests such counts followed large changes of a gradient, but not always those of about 10%.", "At Y and At, a coarser mesh of k-points may change the gradient by up to a quarter, or by 0.04 × 10²¹ V/m² where it is small.", "The remaining notes are on the crystal's structure and ground state.", "The magnetic order is undecided, since a rougher run with opposed spins, which are slight within the atomic spheres, ended near or below parallel spins and wasn't followed up."]}, "run_times": {"this_property": ["r²SCAN single point with electric field gradients, 2 runs (19 atoms, spin-polarised): 17 s (325 k-points) and 84 s (800 k-points) on 16 vCPUs.", "r²SCAN single point (19 atoms, 325 k-points, spin-polarised): 50 s on 16 vCPUs (Intel Xeon).", "Together these used 40 vCPU-minutes."]}}